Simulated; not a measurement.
{"material": "P-3m1 Sc₂C(01-11) on Pnma Ni₂Si(100)", "family": "joints between two conductors", "design": {"substrate": "Ni2Si", "film": "Sc2C", "fit": 1}, "method": "One abrupt interface between two stoichiometric slabs in vacuum, at 0 K, with the film strained to the substrate. Indices are on the axes of each space group's standard setting. Each crystal was relaxed beforehand in r²SCAN+rVV10 in VASP. The learned potential PET-MAD ranked its faces and endings, and with D3 chose the arrangement, and but for magnetic metals and some other magnets set the film's thinning and inner displacements and each slab's far face, which DFT holds as they are. r²SCAN+rVV10 in our DFT code (PAW, 480 eV, dipole correction) relaxed up to 6 Å on each side of the interface, and the same atoms of each slab alone, for up to three pairs of endings. The values are those of the pair with the highest work of separation less the cost of its two cuts, which is the potential's less what the bare slabs gain in DFT.", "check_against_measurements": {"summary": "The works were compared with published values for 30 pairs. The 6 pairs of solid elements, whose values rest on estimated surface energies, were 0.27 J/m² off (root mean square), but the 24 of a metal on a carbide, nitride or boride, mostly measured as liquid drops and then raised by 28% (the median by which the solid metals' calculated surface energies exceed their liquids' measured surface tensions), were 1.3 J/m² too high on average, and their differences hardly beat predicting none (1.15 against 1.26 J/m²). The work functions of 41 faces, nearly all of elements, were 0.31 eV off, and 0.11 eV too low on average. Works between other compounds, and the distance, are unchecked. About a fifth of the library was added after this comparison: most of its magnets, ordered alloys and semimetals, every crystal of over 24 atoms, and those with Pr, Nd or a noble gas.", "properties": {"work of separation": {"bar": "missed, with an error in a change of 1.18 J/m², against a bar of 0.45 and 1.44 for predicting no change", "least_change_taken_as_resolved": "1.45 J/m²"}, "contact potential": {"bar": "missed, with an error in a change of 0.41 eV, against a bar of 0.30 and 0.82 for predicting no change", "least_change_taken_as_resolved": "0.45 eV"}}}, "warnings": ["Nothing tests how far the two crystals would react in time, or whether this interface could be grown. Other faces, endings or oxygen contents can give very different values."], "substrate": {"formula": "Ni2Si", "space_group": "Pnma", "lattice_lengths_A": [4.913, 3.698, 6.996], "face": "(100)", "cells_in_the_ending": 1, "outer_planes_before_relaxing": "Ni, Ni at 0.4 Å, NiSi at 1.1 Å, NiSi at 1.7 Å", "on_the_relaxed_bare_face": "each element's outermost atom lies at a depth of 0.0 Å for Ni and 0.7 Å for Si", "bare_work_function_eV": 4.58}, "film": {"formula": "Sc2C", "space_group": "P-3m1", "lattice_lengths_A": [3.322, 3.322, 5.645], "face": "(01-11)", "cells_in_the_ending": 1, "outer_planes_before_relaxing": "ScC, Sc at 0.6 Å, ScC at 2.7 Å", "on_the_relaxed_bare_face": "each element's outermost atom lies at a depth of 0.0 Å for Sc and 0.2 Å for C", "note": "The lattice lengths are the unstrained crystal's, and the bare levels the strained film's.", "bare_work_function_eV": 3.16}, "fit": "6 cells of Sc₂C(01-11) on 5 of Ni₂Si(100), with [2-1-10] along [02-1], in 129.4 Å² and 240 atoms; the film is strained by +2.3% and +0.1% in the plane and −0.6% along its normal", "values": {"work_of_separation_J_per_m2": 3.56, "shortest_distance_across_A": 1.88, "contact_potential_eV": -1.42}, "standard_errors": {}, "definitions": {"work_of_separation_J_per_m2": "The energy to part the interface into two relaxed slabs, with the film still strained.", "shortest_distance_across_A": "The shortest distance between an atom of the substrate and one of the film.", "contact_potential_eV": "The film's work function less the substrate's, on the bare faces that join."}, "search": ["the learned potential PET-MAD, with D3's dispersion, relaxed 48 placings of 3 pairs of endings, and has a work of separation of 3.74 J/m² for this one", "Ni₂Si ends, before relaxing and in one cell of its face, in Ni, Ni at 0.4 Å, NiSi at 1.1 Å, NiSi at 1.7 Å", "Sc₂C ends, before relaxing and in one cell of its face, in ScC, Sc at 0.6 Å, ScC at 2.7 Å"], "other_endings": ["in the same DFT with Ni₂Si ending in NiSi, NiSi at 0.7 Å, Ni at 1.4 Å, Ni at 1.8 Å, which ranks 0.40 J/m² behind: contact potential −1.47 eV and work of separation 3.17 J/m², with a bare work function of 4.63 eV for Ni₂Si and C–Si nearest across (its joined cell's furthest atom, of Ni, moved 0.63 Å; less sure, for the start of a reaction or of mixing)", "in the same DFT with Ni₂Si ending in Ni, NiSi at 0.7 Å, NiSi at 1.3 Å, Ni at 2.0 Å, which ranks 0.52 J/m² behind: contact potential −1.68 eV and work of separation 2.95 J/m², with a bare work function of 4.84 eV for Ni₂Si and C–Si nearest across (its joined cell's furthest atom, of Si, moved 1.18 Å)"], "bonding": "shortest distance across 1.88 Å (C–Ni, the film's atom first); contacts within 1.17 times their covalent radii and 0.7 Å of both atoms' shortest: C–Ni 5.4 per nm² at 1.88–2.19 Å, Sc–Ni 19.3 per nm² at 2.42–3.22 Å, Sc–Si 10.0 per nm² at 2.80–3.26 Å", "structure": {"cell_A": [[-7.396, 6.996, 0.0], [-11.094, -6.996, 0.0], [0.0, 0.0, 36.0]], "symbols": "Ni Si Si Ni Ni Ni Ni Si Si Ni Ni Ni Ni Si Si Ni Ni Ni Ni Si Si Ni Ni Ni Ni Si Si Ni Ni Ni Ni Si Si Ni Ni Ni Ni Si Si Ni Ni Ni Ni Si Si Ni Ni Ni Ni Si Si Ni Ni Ni Ni Si Si Ni Ni Ni Ni Si Si Ni Ni Ni Ni Si Si Ni Ni Ni Ni Si Si Ni Ni Ni Ni Si Si Ni Ni Ni Ni Si Si Ni Ni Ni Ni Si Si Ni Ni Ni Ni Si Si Ni Ni Ni Ni Si Si Ni Ni Ni Ni Si Si Ni Ni Ni Ni Si Si Ni Ni Ni Ni Si Si Ni Ni Ni Ni Si Si Ni Ni Ni Ni Si Si Ni Ni Ni Ni Si Si Ni Ni Ni Ni Si Si Ni Ni Ni Sc C Sc Sc C Sc Sc C Sc Sc C Sc Sc C Sc Sc C Sc Sc C Sc Sc C Sc Sc C Sc Sc C Sc Sc C Sc Sc C Sc Sc C Sc Sc C Sc Sc C Sc Sc C Sc Sc C Sc Sc C Sc Sc C Sc Sc C Sc Sc C Sc Sc C Sc Sc C Sc Sc C Sc Sc C Sc Sc C Sc Sc C Sc Sc C Sc Sc C Sc Sc C Sc", "substrate_atoms": 150, "positions_from_the_learned_potential_A": [[-13.87, 0.46, 6.5], [-13.87, 2.73, 6.58], [-4.62, -0.71, 6.96], [-12.02, 3.98, 7.09], [-12.02, 1.61, 7.66], [-6.47, -1.56, 8.06], [-6.47, -3.95, 8.86], [-13.87, 0.75, 8.82], [-4.62, -2.74, 9.36], [-4.62, -0.44, 9.44], [-12.02, 1.97, 10.15], [-6.47, -2.03, 10.55], [-13.87, 0.42, 11.13], [-13.87, 2.7, 11.33], [-4.62, -0.8, 11.74], [-12.02, 3.92, 11.92], [-12.03, 1.44, 12.55], [-6.47, -1.47, 12.94], [-6.48, -3.92, 13.55], [-13.87, 0.77, 13.79], [-4.67, -2.73, 14.2], [-4.6, -0.4, 14.28], [-12.09, 1.98, 14.97], [-6.5, -1.85, 15.33], [-13.91, 0.32, 16.09], [-13.95, 2.51, 16.82], [-4.47, -0.76, 16.54], [-12.24, 3.87, 16.55], [-12.02, 1.45, 17.38], [-6.27, -1.31, 17.69], [-10.17, 0.46, 6.5], [-10.17, 2.73, 6.58], [-8.32, 6.28, 6.96], [-8.32, 3.98, 7.09], [-8.32, 1.61, 7.66], [-2.77, -1.56, 8.06], [-10.17, 3.05, 8.86], [-10.17, 0.75, 8.82], [-8.32, 4.26, 9.36], [-0.92, -0.44, 9.44], [-8.32, 1.97, 10.15], [-10.17, 4.97, 10.55], [-10.17, 0.42, 11.13], [-10.17, 2.7, 11.33], [-8.32, 6.2, 11.74], [-8.32, 3.92, 11.92], [-8.34, 1.45, 12.55], [-2.76, -1.51, 12.95], [-10.2, 3.05, 13.6], [-10.19, 0.76, 13.76], [-8.33, 4.27, 14.16], [-0.94, -0.47, 14.43], [-8.31, 1.98, 14.98], [-10.25, 5.02, 15.34], [-10.16, 0.44, 16.03], [-10.25, 2.67, 16.39], [-8.64, 6.2, 17.04], [-8.39, 3.96, 16.46], [-8.33, 1.58, 17.44], [-10.35, 4.62, 17.71], [-6.47, 0.46, 6.5], [-6.47, 2.73, 6.58], [-15.72, -0.71, 6.96], [-4.62, 3.98, 7.09], [-4.62, 1.61, 7.66], [-6.47, 5.44, 8.06], [-6.47, 3.05, 8.86], [-6.47, 0.75, 8.82], [-4.62, 4.26, 9.36], [-15.72, -0.44, 9.44], [-4.62, 1.97, 10.15], [-6.47, 4.97, 10.55], [-6.47, 0.42, 11.13], [-6.47, 2.7, 11.33], [-15.72, -0.8, 11.74], [-4.62, 3.92, 11.92], [-4.64, 1.48, 12.55], [-6.48, 5.57, 12.96], [-6.48, 3.06, 13.56], [-6.48, 0.78, 13.76], [-4.6, 4.28, 14.19], [-15.73, -0.43, 14.41], [-4.63, 2.1, 14.98], [-6.43, 4.96, 15.31], [-6.34, 0.6, 16.05], [-6.5, 2.8, 16.48], [-15.81, -0.83, 16.71], [-4.65, 3.91, 16.84], [-4.25, 1.5, 17.33], [-6.66, 5.22, 17.64], [-2.77, 0.46, 6.5], [-13.87, -4.26, 6.58], [-12.02, -0.71, 6.96], [-12.02, -3.01, 7.09], [-12.02, -5.38, 7.66], [-13.87, -1.56, 8.06], [-13.87, -3.95, 8.86], [-2.77, 0.75, 8.82], [-12.02, -2.74, 9.36], [-12.02, -0.44, 9.44], [-12.02, -5.03, 10.15], [-13.87, -2.03, 10.55], [-2.77, 0.42, 11.13], [-13.87, -4.3, 11.33], [-12.02, -0.8, 11.74], [-12.02, -3.08, 11.92], [-11.95, -5.53, 12.58], [-13.87, -1.47, 12.96], [-13.84, -3.95, 13.6], [-2.74, 0.75, 13.61], [-11.99, -2.74, 14.19], [-12.02, -0.46, 14.41], [-11.99, -4.92, 15.06], [-13.84, -2.04, 15.33], [-2.71, 0.51, 15.83], [-13.79, -4.09, 16.36], [-11.99, -0.82, 16.74], [-11.75, -3.18, 17.2], [-12.43, -5.51, 17.56], [-13.86, -1.77, 17.66], [-17.57, 0.46, 6.5], [-10.17, -4.26, 6.58], [-8.32, -0.71, 6.96], [-8.32, -3.01, 7.09], [-15.72, 1.61, 7.66], [-10.17, -1.56, 8.06], [-10.17, -3.95, 8.86], [-10.17, -6.25, 8.82], [-8.32, -2.74, 9.36], [-8.32, -0.44, 9.44], [-8.32, -5.03, 10.15], [-10.17, -2.03, 10.55], [-17.57, 0.42, 11.13], [-10.17, -4.3, 11.33], [-8.32, -0.8, 11.74], [-8.32, -3.08, 11.92], [-15.75, 1.43, 12.59], [-10.18, -1.5, 12.97], [-10.13, -3.96, 13.63], [-10.18, -6.22, 13.93], [-8.31, -2.73, 14.24], [-8.34, -0.44, 14.34], [-8.17, -4.96, 15.06], [-10.2, -2.06, 15.41], [-17.81, 0.33, 16.2], [-10.09, -4.35, 16.22], [-8.18, -0.63, 16.64], [-8.24, -3.01, 16.76], [-15.9, 1.36, 17.41], [-9.96, -1.41, 17.72], [-14.31, -2.23, 29.5], [-6.58, 1.12, 29.25], [-6.76, 3.41, 29.06], [-6.63, 1.07, 27.03], [-6.8, 3.36, 26.83], [-4.51, 3.31, 26.58], [-6.92, 3.23, 24.59], [-4.63, 3.18, 24.31], [-15.92, -1.54, 24.03], [-4.8, 3.06, 22.05], [-16.09, -1.64, 21.81], [-8.19, 1.75, 21.56], [-16.06, -1.6, 19.51], [-16.13, 0.92, 19.39], [-6.04, 1.45, 19.01], [-8.77, 1.27, 29.5], [-12.13, -2.38, 29.25], [-12.3, -0.09, 29.06], [-12.18, -2.43, 27.03], [-12.34, -0.13, 26.83], [-10.06, -0.19, 26.58], [-12.46, -0.27, 24.59], [-10.18, -0.32, 24.31], [-10.37, 1.95, 24.03], [-10.29, -0.46, 22.08], [-10.48, 1.79, 21.78], [-13.82, -1.71, 21.65], [-10.46, 1.84, 19.43], [-10.53, 4.23, 19.55], [-11.68, -1.77, 19.42], [-11.85, -4.56, 29.5], [-4.12, -1.22, 29.25], [-4.29, 1.08, 29.06], [-4.16, -1.26, 27.03], [-4.33, 1.03, 26.83], [-2.05, 0.98, 26.58], [-4.45, 0.9, 24.59], [-2.17, 0.85, 24.31], [-13.45, -3.88, 24.03], [-2.31, 0.72, 22.06], [-13.63, -4.03, 21.78], [-5.75, -0.63, 21.58], [-13.83, -4.0, 19.37], [-13.87, -1.67, 19.54], [-3.57, -0.48, 19.16], [-6.3, -1.06, 29.5], [-9.66, -4.71, 29.25], [-9.84, -2.42, 29.06], [-9.71, -4.76, 27.03], [-9.88, -2.47, 26.83], [-7.6, -2.52, 26.58], [-10.0, -2.6, 24.59], [-7.72, -2.65, 24.31], [-7.9, -0.38, 24.03], [-7.84, -2.81, 22.06], [-8.05, -0.55, 21.84], [-11.38, -4.13, 21.39], [-8.17, -0.62, 19.55], [-8.24, 1.67, 19.39], [-9.34, -3.87, 19.0], [-16.78, 0.11, 29.5], [-9.05, 3.45, 29.25], [-9.22, 5.74, 29.06], [-9.09, 3.4, 27.03], [-9.26, 5.7, 26.83], [-6.98, 5.64, 26.58], [-9.38, 5.56, 24.59], [-7.1, 5.51, 24.31], [-10.98, -6.21, 24.03], [-7.21, 5.4, 22.05], [-11.14, -6.35, 21.72], [-10.63, 4.11, 21.66], [-10.98, -6.48, 19.35], [-11.61, -4.19, 19.09], [-8.28, 3.94, 19.16], [-11.23, 3.6, 29.5], [-14.59, -0.05, 29.25], [-14.77, 2.24, 29.06], [-14.64, -0.1, 27.03], [-14.81, 2.2, 26.83], [-12.53, 2.14, 26.58], [-14.93, 2.07, 24.59], [-12.65, 2.01, 24.31], [-5.44, -2.71, 24.03], [-12.73, 1.84, 22.06], [-5.57, -2.93, 21.8], [-16.22, 0.71, 21.55], [-5.43, -3.0, 19.47], [-5.88, -0.78, 19.48], [-13.94, 0.57, 19.01]], "relaxed_positions_A": [[-13.87, 0.46, 6.5], [-13.87, 2.73, 6.58], [-4.62, -0.71, 6.96], [-12.02, 3.98, 7.09], [-12.02, 1.61, 7.66], [-6.47, -1.56, 8.06], [-6.47, -3.95, 8.86], [-13.87, 0.75, 8.82], [-4.62, -2.74, 9.36], [-4.62, -0.44, 9.44], [-12.02, 1.97, 10.15], [-6.47, -2.03, 10.55], [-13.87, 0.42, 11.13], [-13.87, 2.7, 11.33], [-4.62, -0.8, 11.74], [-12.02, 3.92, 11.92], [-12.03, 1.39, 12.58], [-6.48, -1.42, 12.98], [-6.49, -3.92, 13.55], [-13.87, 0.8, 13.89], [-4.68, -2.73, 14.22], [-4.6, -0.39, 14.32], [-12.07, 2.0, 14.99], [-6.51, -1.86, 15.38], [-13.9, 0.33, 16.14], [-13.97, 2.47, 16.94], [-4.49, -0.8, 16.55], [-12.27, 3.85, 16.57], [-12.01, 1.44, 17.43], [-6.26, -1.29, 17.76], [-10.17, 0.46, 6.5], [-10.17, 2.73, 6.58], [-8.32, 6.28, 6.96], [-8.32, 3.98, 7.09], [-8.32, 1.61, 7.66], [-2.77, -1.56, 8.06], [-10.17, 3.05, 8.86], [-10.17, 0.75, 8.82], [-8.32, 4.26, 9.36], [-0.92, -0.44, 9.44], [-8.32, 1.97, 10.15], [-10.17, 4.97, 10.55], [-10.17, 0.42, 11.13], [-10.17, 2.7, 11.33], [-8.32, 6.2, 11.74], [-8.32, 3.92, 11.92], [-8.34, 1.42, 12.59], [-2.75, -1.45, 12.99], [-10.19, 3.07, 13.59], [-10.2, 0.8, 13.86], [-8.32, 4.28, 14.18], [-0.94, -0.47, 14.5], [-8.33, 2.02, 15.03], [-10.26, 4.99, 15.37], [-10.16, 0.41, 16.1], [-10.24, 2.66, 16.42], [-8.65, 6.18, 17.13], [-8.39, 3.97, 16.5], [-8.32, 1.58, 17.51], [-10.39, 4.59, 17.77], [-6.47, 0.46, 6.5], [-6.47, 2.73, 6.58], [-15.72, -0.71, 6.96], [-4.62, 3.98, 7.09], [-4.62, 1.61, 7.66], [-6.47, 5.44, 8.06], [-6.47, 3.05, 8.86], [-6.47, 0.75, 8.82], [-4.62, 4.26, 9.36], [-15.72, -0.44, 9.44], [-4.62, 1.97, 10.15], [-6.47, 4.97, 10.55], [-6.47, 0.42, 11.13], [-6.47, 2.7, 11.33], [-15.72, -0.8, 11.74], [-4.62, 3.92, 11.92], [-4.62, 1.45, 12.57], [-6.48, 5.62, 13.01], [-6.48, 3.08, 13.55], [-6.48, 0.81, 13.83], [-4.61, 4.3, 14.16], [-15.73, -0.43, 14.48], [-4.61, 2.15, 15.01], [-6.4, 4.92, 15.38], [-6.35, 0.59, 16.07], [-6.5, 2.78, 16.49], [-15.79, -0.89, 16.74], [-4.68, 3.87, 17.05], [-4.31, 1.45, 17.36], [-6.67, 5.25, 17.73], [-2.77, 0.46, 6.5], [-13.87, -4.26, 6.58], [-12.02, -0.71, 6.96], [-12.02, -3.01, 7.09], [-12.02, -5.38, 7.66], [-13.87, -1.56, 8.06], [-13.87, -3.95, 8.86], [-2.77, 0.75, 8.82], [-12.02, -2.74, 9.36], [-12.02, -0.44, 9.44], [-12.02, -5.03, 10.15], [-13.87, -2.03, 10.55], [-2.77, 0.42, 11.13], [-13.87, -4.3, 11.33], [-12.02, -0.8, 11.74], [-12.02, -3.08, 11.92], [-11.95, -5.58, 12.63], [-13.87, -1.41, 13.02], [-13.84, -3.93, 13.58], [-2.73, 0.8, 13.74], [-12.0, -2.72, 14.16], [-12.02, -0.47, 14.49], [-12.01, -4.86, 15.13], [-13.86, -2.11, 15.41], [-2.7, 0.48, 15.95], [-13.81, -4.12, 16.49], [-11.99, -0.85, 16.79], [-11.73, -3.21, 17.32], [-12.45, -5.51, 17.7], [-13.85, -1.75, 17.76], [-17.57, 0.46, 6.5], [-10.17, -4.26, 6.58], [-8.32, -0.71, 6.96], [-8.32, -3.01, 7.09], [-15.72, 1.61, 7.66], [-10.17, -1.56, 8.06], [-10.17, -3.95, 8.86], [-10.17, -6.25, 8.82], [-8.32, -2.74, 9.36], [-8.32, -0.44, 9.44], [-8.32, -5.03, 10.15], [-10.17, -2.03, 10.55], [-17.57, 0.42, 11.13], [-10.17, -4.3, 11.33], [-8.32, -0.8, 11.74], [-8.32, -3.08, 11.92], [-15.75, 1.4, 12.64], [-10.19, -1.45, 13.01], [-10.13, -3.96, 13.63], [-10.18, -6.19, 14.03], [-8.31, -2.73, 14.25], [-8.35, -0.43, 14.4], [-8.18, -4.94, 15.12], [-10.21, -2.13, 15.46], [-17.82, 0.31, 16.26], [-10.08, -4.39, 16.32], [-8.17, -0.64, 16.7], [-8.22, -3.0, 16.81], [-15.91, 1.27, 17.51], [-9.96, -1.45, 17.77], [-14.28, -2.18, 29.62], [-6.55, 1.16, 29.37], [-6.72, 3.45, 29.18], [-6.59, 1.11, 27.14], [-6.76, 3.41, 26.95], [-4.48, 3.35, 26.7], [-6.88, 3.27, 24.71], [-4.6, 3.22, 24.42], [-15.88, -1.5, 24.14], [-4.75, 3.1, 22.16], [-16.05, -1.6, 21.93], [-8.17, 1.78, 21.63], [-16.05, -1.56, 19.58], [-16.13, 0.89, 19.48], [-6.06, 1.47, 19.04], [-8.73, 1.32, 29.62], [-12.1, -2.34, 29.37], [-12.27, -0.05, 29.18], [-12.14, -2.39, 27.14], [-12.31, -0.09, 26.95], [-10.03, -0.15, 26.7], [-12.43, -0.22, 24.71], [-10.15, -0.28, 24.42], [-10.33, 2.0, 24.14], [-10.26, -0.41, 22.18], [-10.44, 1.85, 21.91], [-13.78, -1.68, 21.75], [-10.46, 1.87, 19.5], [-10.54, 4.24, 19.62], [-11.65, -1.75, 19.47], [-11.81, -4.52, 29.62], [-4.08, -1.17, 29.37], [-4.26, 1.12, 29.18], [-4.13, -1.22, 27.14], [-4.3, 1.07, 26.95], [-2.01, 1.02, 26.7], [-4.42, 0.94, 24.71], [-2.14, 0.89, 24.42], [-13.42, -3.83, 24.14], [-2.27, 0.76, 22.17], [-13.59, -4.0, 21.91], [-5.72, -0.58, 21.66], [-13.81, -3.97, 19.46], [-13.85, -1.68, 19.65], [-3.59, -0.46, 19.18], [-6.27, -1.02, 29.62], [-9.63, -4.67, 29.37], [-9.8, -2.38, 29.18], [-9.68, -4.72, 27.14], [-9.85, -2.42, 26.95], [-7.56, -2.48, 26.7], [-9.96, -2.56, 24.71], [-7.68, -2.61, 24.42], [-7.87, -0.34, 24.14], [-7.79, -2.75, 22.17], [-8.02, -0.51, 21.95], [-11.36, -4.1, 21.48], [-8.16, -0.6, 19.62], [-8.25, 1.67, 19.47], [-9.29, -3.89, 19.07], [-16.74, 0.15, 29.62], [-9.01, 3.49, 29.37], [-9.19, 5.78, 29.18], [-9.06, 3.44, 27.14], [-9.23, 5.74, 26.95], [-6.95, 5.68, 26.7], [-9.35, 5.61, 24.71], [-7.07, 5.55, 24.42], [-10.95, -6.17, 24.14], [-7.17, 5.44, 22.16], [-11.1, -6.31, 21.84], [-10.61, 4.14, 21.73], [-10.94, -6.46, 19.43], [-11.58, -4.16, 19.2], [-8.3, 3.95, 19.19], [-11.2, 3.65, 29.62], [-14.56, -0.01, 29.37], [-14.73, 2.28, 29.18], [-14.61, -0.06, 27.14], [-14.78, 2.24, 26.95], [-12.49, 2.19, 26.7], [-14.89, 2.11, 24.71], [-12.61, 2.06, 24.42], [-5.4, -2.67, 24.14], [-12.69, 1.92, 22.17], [-5.52, -2.86, 21.93], [-16.18, 0.72, 21.63], [-5.43, -2.95, 19.55], [-5.88, -0.75, 19.56], [-13.91, 0.56, 19.12]], "largest_force_eV_per_A": 0.043}, "run_times": ["structure search with the learned potential PET-MAD and D3 (240 atoms): 414 s on 16 vCPUs (Intel Xeon).", "r²SCAN+rVV10 relaxation of a slab in our DFT code, 7 runs (90 to 240 atoms): 94 to 1,402 s each on 16 vCPUs (AMD EPYC, Intel Xeon).", "r²SCAN+rVV10 single point of a slab in our DFT code, 3 runs (240 atoms): 732 to 901 s each on 60 vCPUs (AMD EPYC, Intel Xeon).", "r²SCAN+rVV10 single point of a slab in our DFT code, 4 runs (90 to 150 atoms): 92 to 672 s each on 16 vCPUs (AMD EPYC, Intel Xeon)."]}